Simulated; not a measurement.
{"formula": "La13In2", "space_group": "P-1", "property": "electric field gradients and quadrupole couplings", "method": {"name": "r²SCAN", "program": "dft", "known_error": "In our tests on 74 crystals, none a known magnet or with a U, 83 quadrupole couplings lay typically 10% from the measured ones, but small ones can be far off, and in four salts with nearly degenerate d orbitals Fe's Mössbauer splittings were mostly 1.6 to 3 times too large."}, "notes": ["Spin–orbit coupling is left out, which can move the gradients at and beside In. In our tests it moved some heavy elements' by next to nothing, and Bi's in Bi₂Se₃ by over half.", "The gradients are those of the magnetic state, whose order, uneven filling of the orbitals or slight distortion can give a site a gradient or an asymmetry that the structure's symmetry forbids."], "caution": "Some of these results are doubtful; see the notes after them.", "structure": {"cell": {"a": 6.708, "b": 8.911, "c": 10.105, "alpha": 68.68, "beta": 77.06, "gamma": 81.73}, "sites": [["La", "1a", 0, 0, 0], ["La", "2i", 0.0552, 0.427, 0.7169], ["La", "2i", 0.2106, 0.1773, 0.2343], ["La", "2i", 0.2546, 0.5994, 0.9418], ["La", "2i", 0.2791, -0.023, 0.6428], ["La", "2i", 0.4401, 0.3714, 0.43], ["La", "2i", 0.4781, 0.7946, 0.1453], ["In", "2i", 0.1218, 0.778, 0.4473]], "relaxed_in": "r²SCAN", "starting_structure": "a calculated one from the Alexandria database"}, "values": {"sites": null}, "ground_state": {"method": "r²SCAN", "program": "dft", "energy_above_hull_meV_per_atom": 34, "magnetic_order": "antiferromagnetic"}, "notes_on_the_results": {"notes": ["The gradients are for atoms at rest. Vzz is the tensor's principal value of largest size, in 10²¹ V/m², and η its asymmetry. C_Q is the size of eQVzz/h, for ¹¹⁵In, which has spin 9/2 and Q = +772 mb (Stone, IAEA, INDC(NDS)-0833, 2021). A site's number counts its element's sites in the structure's order. None is given as a value, since a gradient at In didn't settle.", "The gradient at In didn't settle, since its Vzz of about −1.72 changes by 0.54 on a coarser mesh of k-points.", "Vzz at other sites: La1 +4.37, La2 +9.86 (with η = 0.86, so of unsure sign), La3 +5.74 (with η = 0.81, so of unsure sign), La4 +3.84, La5 +13.0, La6 −9.89 (with η = 0.83, so of unsure sign), La7 −5.57. Vzz at La1 is unsure, since it changes much with the k-points.", "At another element's site that isn't called unsure, a coarser mesh of k-points may change the gradient by up to a quarter, or by 0.04 × 10²¹ V/m² where it is small.", "The remaining notes are on the crystal's structure and ground state.", "The crystal's relaxation moved far from the starting structure.", "Only some starts reach its moments, and DFT often gives such a metal moments that the real one lacks, so this one's may not be real."]}, "run_times": {"this_property": ["r²SCAN single point with electric field gradients, 2 runs (30 atoms, 120 k-points, spin-polarised): 35 to 42 min each on 32 vCPUs (Intel Xeon).", "r²SCAN single point with electric field gradients (30 atoms, 60 k-points, spin-polarised): 7.5 min on 16 vCPUs (AMD EPYC).", "Together these used 43 vCPU-hours."]}}